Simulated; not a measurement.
{"formula": "K3Li2F7", "space_group": "P2/m", "property": "band gap", "method": {"name": "HSE06, without phonons or spin–orbit coupling", "program": "dft", "known_error": "In our tests HSE06 and r²SCAN disagreed on which magnets are half-metals, as on Co₂MnSi and Co₂FeSi, and we have no test of one spin's gap against measurement."}, "notes": ["HSE06 exaggerates a metal's splitting of the spins, and can make a half-metal of one that really has no such gap, or no moments.", "The calculation keeps the crystal's symmetry, so it could miss a gap that needs orbitals or charges to order, or atoms to pair.", "The remaining notes are on the crystal's structure and ground state.", "r²SCAN can give a metal moments that are too large, or that the real one lacks, and can choose the wrong order."], "caution": "The crystal's structure or ground state is in some doubt; see the notes after the results.", "values": {"band_gap_eV": 0.0, "gap_of_one_spin_eV": 8.95, "sizes_of_the_largest_moments_within_atomic_spheres_μB": {"F": 0.48}}, "structure": {"cell": {"a": 3.9, "b": 3.698, "c": 11.464, "beta": 97.54}, "sites": [["K", "1a", 0, 0, 0], ["K", "2m", 0.147, 0, 0.3607], ["Li", "2n", 0.437, 0.5, 0.8387], ["F", "1e", 0.5, 0.5, 0], ["F", "2m", 0.4181, 0, 0.7954], ["F", "2n", 0.0755, 0.5, 0.1955], ["F", "2n", 0.3451, 0.5, 0.5606]], "relaxed_in": "r²SCAN", "starting_structure": "a calculated one from the Alexandria database"}, "ground_state": {"method": "r²SCAN", "program": "dft", "energy_above_hull_meV_per_atom": 41, "band_gap_eV": 0.0, "magnetic_order": "ferromagnetic", "kind_of_order_is_decided_in_this_method": false}, "notes_on_the_results": {"notes": ["It is a half-metal in HSE06: the majority spin has a gap of 8.95 eV, with the Fermi level about 0.7 eV above the gap's lower edge.", "In r²SCAN it is a half-metal too.", "The remaining notes are on the crystal's structure and ground state.", "The crystal's relaxation began in space group Cmmm with 12 atoms in the primitive cell, and didn't keep that symmetry.", "Started from a learned potential's guess instead, DFT relaxes the crystal into another form, with space group C2/m and 13.89 Å³ per atom, which is 7 meV per atom lower, and which the energy above the hull doesn't count.", "The magnetic order is undecided, since an order that lay near or below parallel spins in rougher runs has no final run on this structure.", "The ground state's Fermi level lies about 0.4 eV below a gap of about 0.8 eV, with 1 hole between them for every 12 atoms. The crystal's carriers and moments are those of holes in its anions' p bands. A functional without exact exchange spreads such holes too far, and so can a hybrid on the same symmetric structure. A real crystal would probably trap them, on single anions or in bonds between two, and not be a magnetic metal."]}, "run_times": {"this_property": ["HSE06 single point with band energies (12 atoms, 96 k-points, bands at 9 k-points, spin-polarised): 61 s on 16 vCPUs (Intel Xeon)."]}}